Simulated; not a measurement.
{"formula": "Sr3Sn4", "space_group": "Cmcm", "property": "Mössbauer parameters", "of": {"nucleus": "119Sn"}, "method": {"name": "r²SCAN", "program": "dft", "known_error": "In our tests its isomer shifts missed 27 measured ones by 0.12 mm/s on average, and its splittings were typically a quarter off, and too large for tin(II)."}, "notes": ["The parameters are for atoms at rest. Velocities are for the γ ray of 23.87 keV. The splitting has the sign of eQVzz, for the excited level's tabulated quadrupole moment Q of −132 mb (Stone, IAEA, INDC(NDS)-0833, 2021). A site's number counts its element's sites in the structure's order.", "The isomer shift is against CaSnO₃ or SnO₂, from the density at the nucleus by a straight line that is fitted to the measured shifts of 27 sites. How well it ranks similar crystals hasn't been tested.", "Spin–orbit coupling is left out, which can move the gradients at and beside Sn. In our tests it moved some heavy elements' by next to nothing, and Bi's in Bi₂Se₃ by over half.", "Where the asymmetry is near 1, the signs and Vzz's axis say little."], "structure": {"cell": {"a": 4.941, "b": 12.005, "c": 15.71}, "sites": [["Sr", "4c", 0, 0.0125, 0.25], ["Sr", "8f", 0, 0.2966, 0.0982], ["Sn", "4a", 0, 0, 0], ["Sn", "4c", 0, 0.7311, 0.25], ["Sn", "8f", 0, 0.4158, 0.6022]], "relaxed_in": "r²SCAN", "starting_structure": "a calculated one from the Alexandria database"}, "values": {"sites": {"Sn1": {"isomer_shift_mm_per_s": 2.33, "quadrupole_splitting_mm_per_s": 1.63, "Vzz_1e21_V_per_m2": -19.6, "asymmetry": 0.08, "Vzz_axis": "at 89° to its shortest bond (to Sn)"}, "Sn2": {"isomer_shift_mm_per_s": 2.03, "quadrupole_splitting_mm_per_s": -1.28, "Vzz_1e21_V_per_m2": 13.9, "asymmetry": 0.83, "Vzz_axis": "along c"}, "Sn3": {"isomer_shift_mm_per_s": 2.16, "quadrupole_splitting_mm_per_s": 1.9, "Vzz_1e21_V_per_m2": -22.9, "asymmetry": 0.0, "Vzz_axis": "at 87° to its shortest bond (to Sn)"}}, "mean_isomer_shift_mm_per_s": 2.17}, "ground_state": {"method": "r²SCAN", "program": "dft", "energy_above_hull_meV_per_atom": 57, "magnetic_order": "none"}, "notes_on_the_results": {"notes": ["By Löwdin's projections, Sn1's valence shell holds 1.46 s and 2.63 p electrons, of which the p orbital along the axis of Vzz holds 1.11 electrons, and the two across it 0.76 each on average; Sn2's valence shell holds 1.35 s and 2.99 p electrons, of which the p orbital along the axis of Vzz holds 0.83 electrons, and the two across it 1.08 each on average; Sn3's valence shell holds 1.39 s and 2.90 p electrons, of which the p orbital along the axis of Vzz holds 1.22 electrons, and the two across it 0.84 each on average. These counts move charge from anions to cations, so they compare only between sites with like neighbours, and to about 0.03 electron. In our tests such counts followed large changes of a gradient, but not always those of about 10%. In a few test crystals an s electron was worth about +3.6 mm/s of shift, and a p electron −0.4."]}, "run_times": {"this_property": ["r²SCAN single point with electric field gradients, 2 runs (14 atoms): 16 s (192 k-points) and 24 s (480 k-points) on 16 vCPUs (AMD EPYC).", "r²SCAN single point (14 atoms, 192 k-points): 22 s on 16 vCPUs (AMD EPYC).", "Together these used 17 vCPU-minutes."]}}